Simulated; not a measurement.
{"formula": "C2H7O8PSr", "space_group": "P2_1/c", "property": "electric field gradients and quadrupole couplings", "method": {"name": "r²SCAN+rVV10", "program": "dft", "known_error": "In our tests on 74 crystals, 83 quadrupole couplings of various elements lay typically 10% from the measured ones, and within 25% four times in five, though small ones can be far off."}, "notes": ["The gradients are for atoms at rest. Vzz is the tensor's principal value of largest size. A coupling is the size of eQVzz/h, for the isotope's tabulated quadrupole moment Q (Stone, IAEA, INDC(NDS)-0833, 2021). A site's number counts its element's sites in the structure's order.", "Our tests had no ²H. Where water or a CH₃, NH₃ or NH₄ group turns, a measured coupling is an average, and can be far smaller.", "The remaining notes are on the crystal's structure and ground state.", "The gap in r²SCAN+rVV10 is typically 20 to 30% too narrow, by our tests."], "caution": "Some of these results are doubtful; see the notes after them.", "structure": {"cell": {"a": 6.107, "b": 11.149, "c": 11.873, "beta": 118.81}, "sites": [["Sr", "4e", 0.1445, 0.0819, 0.1915], ["H", "4e", 0.0521, 0.6468, 0.7851], ["H", "4e", 0.2269, 0.5735, 0.1702], ["H", "4e", 0.2411, 0.1292, 0.5085], ["H", "4e", 0.3238, 0.6381, 0.2968], ["H", "4e", 0.3443, 0.6301, 0.5942], ["H", "4e", 0.4327, 0.0436, 0.812], ["H", "4e", 0.4831, 0.1888, 0.7176], ["C", "4e", 0.2013, 0.195, 0.9288], ["C", "4e", 0.3547, 0.211, 0.5295], ["P", "4e", 0.359, 0.6732, 0.98], ["O", "4e", 0.1484, 0.0981, 0.9629], ["O", "4e", 0.1395, 0.2235, 0.8138], ["O", "4e", 0.2113, 0.5721, 0.2486], ["O", "4e", 0.1946, 0.5959, 0.8559], ["O", "4e", 0.2224, 0.7093, 0.4652], ["O", "4e", 0.4205, 0.2435, 0.1532], ["O", "4e", 0.4189, 0.5869, 0.6782], ["O", "4e", 0.4284, 0.6003, 0.0988]], "relaxed_in": "r²SCAN+rVV10", "starting_structure": "a measured one from the Crystallography Open Database"}, "values": {"sites": {"Sr": {"Vzz_1e21_V_per_m2": -3.33, "asymmetry": 0.26, "isotope": "87Sr", "quadrupole_coupling_size_MHz": 24.6, "highest_NQR_line_MHz": 4.07}, "H1": {"Vzz_1e21_V_per_m2": 1.7, "asymmetry": 0.23, "isotope": "2H", "quadrupole_coupling_size_MHz": 0.117, "highest_NQR_line_MHz": 0.095}, "H2": {"Vzz_1e21_V_per_m2": 3.5, "asymmetry": 0.09, "isotope": "2H", "quadrupole_coupling_size_MHz": 0.242, "highest_NQR_line_MHz": 0.187}, "H3": {"Vzz_1e21_V_per_m2": 2.59, "asymmetry": 0.1, "isotope": "2H", "quadrupole_coupling_size_MHz": 0.179, "highest_NQR_line_MHz": 0.138}, "H4": {"Vzz_1e21_V_per_m2": 3.46, "asymmetry": 0.1, "isotope": "2H", "quadrupole_coupling_size_MHz": 0.239, "highest_NQR_line_MHz": 0.186}, "H5": {"Vzz_1e21_V_per_m2": 2.74, "asymmetry": 0.09, "isotope": "2H", "quadrupole_coupling_size_MHz": 0.189, "highest_NQR_line_MHz": 0.146}, "H6": {"Vzz_1e21_V_per_m2": 3.31, "asymmetry": 0.09, "isotope": "2H", "quadrupole_coupling_size_MHz": 0.229, "highest_NQR_line_MHz": 0.177}, "H7": {"Vzz_1e21_V_per_m2": 2.33, "asymmetry": 0.2, "isotope": "2H", "quadrupole_coupling_size_MHz": 0.161, "highest_NQR_line_MHz": 0.129}, "C1": {"Vzz_1e21_V_per_m2": 3.77, "asymmetry": 0.32}, "C2": {"Vzz_1e21_V_per_m2": 3.54, "asymmetry": 0.11}, "P": {"Vzz_1e21_V_per_m2": 3.66, "asymmetry": 0.71}, "O1": {"Vzz_1e21_V_per_m2": -12.7, "asymmetry": 0.52, "Vzz_axis": "at 89° to its shortest bond (to C)", "isotope": "17O", "quadrupole_coupling_size_MHz": 7.83, "highest_NQR_line_MHz": 2.24}, "O2": {"Vzz_1e21_V_per_m2": 10.4, "asymmetry": 0.98, "isotope": "17O", "quadrupole_coupling_size_MHz": 6.41, "highest_NQR_line_MHz": 1.7}, "O3": {"Vzz_1e21_V_per_m2": -12.7, "asymmetry": 0.82, "Vzz_axis": "at 88° to the line to its nearest atom, an H", "isotope": "17O", "quadrupole_coupling_size_MHz": 7.86, "highest_NQR_line_MHz": 2.14}, "O4": {"Vzz_1e21_V_per_m2": 10.3, "asymmetry": 0.71, "Vzz_axis": "at 39° to the line to its nearest atom, an H", "isotope": "17O", "quadrupole_coupling_size_MHz": 6.39, "highest_NQR_line_MHz": 1.77}, "O5": {"Vzz_1e21_V_per_m2": 7.59, "asymmetry": 0.12, "Vzz_axis": "towards a neighbouring P", "isotope": "17O", "quadrupole_coupling_size_MHz": 4.7, "highest_NQR_line_MHz": 1.41}, "O6": {"Vzz_1e21_V_per_m2": 15.3, "asymmetry": 0.87, "Vzz_axis": "at 54° to the line to its nearest atom, an H", "isotope": "17O", "quadrupole_coupling_size_MHz": 9.47, "highest_NQR_line_MHz": 2.56}, "O7": {"Vzz_1e21_V_per_m2": -10.9, "asymmetry": 0.94, "Vzz_axis": "at 87° to the line to its nearest atom, an H", "isotope": "17O", "quadrupole_coupling_size_MHz": 6.75, "highest_NQR_line_MHz": 1.8}, "O8": {"Vzz_1e21_V_per_m2": 7.39, "asymmetry": 0.24, "Vzz_axis": "towards a neighbouring P", "isotope": "17O", "quadrupole_coupling_size_MHz": 4.57, "highest_NQR_line_MHz": 1.36}}}, "ground_state": {"method": "r²SCAN+rVV10", "program": "dft", "energy_above_hull_meV_per_atom": 91, "magnetic_order": "none"}, "notes_on_the_results": {"notes": ["By Löwdin's projections, O1's p orbital along the axis of Vzz holds 1.81 electrons, and the two across it 1.50 each on average; O3's p orbital along the axis of Vzz holds 1.88 electrons, and the two across it 1.57 each on average; O6's p orbital along the axis of Vzz holds 1.34 electrons, and the two across it 1.77 each on average. These counts move charge from anions to cations, so they compare only between sites with like neighbours, and to about 0.03 electron. In our tests such counts followed large changes of a gradient, but not always those of about 10%.", "Where the asymmetry is near 1, Vzz's sign and axis say little."]}, "run_times": {"this_property": ["r²SCAN+rVV10 single point with electric field gradients (76 atoms, 60 k-points): 34 s on 16 vCPUs (AMD EPYC).", "r²SCAN+rVV10 single point (76 atoms, 60 k-points): 51 s on 16 vCPUs (AMD EPYC).", "Together these used 23 vCPU-minutes."]}}